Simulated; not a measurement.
{"formula": "CuIn2Se2S2", "space_group": "C2", "property": "orbital make-up of the electronic states", "method": {"name": "r²SCAN+rVV10, with Löwdin's projections of the states", "program": "our DFT code", "known_error": "In our tests on 61 crystals, our DFT code and VASP agreed within 0.05 eV on a centre and 1 point on a share nine times in ten, but another choice of orbitals often changes a share by 10 to 60% of itself, and typically moves a centre by 0.1 eV, or by 0.3 for an early metal's d and 0.7 for a metal's p."}, "notes": ["Our DFT code projects the states on free atoms' orbitals, made orthogonal by Löwdin's method, and our own script averages over energy, so counts and shares are approximate.", "A shell's centre is the mean energy of the middle 80% of its filled states, over all its element's atoms, and its marks are the means around their 10% and 90% points. Its count includes its share of the bonds, so a formally empty shell has one too.", "Energies are from the Fermi level, and states are counted down to −12 eV, or −17 for In 5s, In 5p, Se 4p and S 3p. A shell may have gaps between its marks, so its centre is a mean and needn't be a level. Weight in a distant band can pull a mark far out, and the centre too.", "Densities of states are of both spins, and are converged to about 5%, except beside narrow peaks and in dips. Those at the Fermi level are averaged over about 0.1 eV, so beside a steep edge they take in its tail.", "The rest of the states lies in shells that aren't named, such as most elements' outer s, or in no orbital, as between the atoms. Most metals' empty p shells aren't projected on, so their neighbours' counts and shares take in part of that weight.", "These states are calculated without spin–orbit coupling, which would split In 5p and Se 4p."], "caution": "The crystal's structure or ground state is in some doubt; see the notes after the results.", "values": {"filled_shells": {"Cu 3d": {"electrons_per_atom": 9.6, "centre_eV": -2.12, "lower_mark_eV": -3.4, "upper_mark_eV": -0.5}, "In 5s": {"electrons_per_atom": 1.0, "centre_eV": -6.19, "lower_mark_eV": -12.9, "upper_mark_eV": -3.0}, "In 5p": {"electrons_per_atom": 1.6, "centre_eV": null, "lower_mark_eV": null, "upper_mark_eV": -1.3}, "Se 4p": {"electrons_per_atom": 4.5, "centre_eV": -2.51, "lower_mark_eV": -5.0, "upper_mark_eV": -0.4}, "S 3p": {"electrons_per_atom": 4.7, "centre_eV": -2.73, "lower_mark_eV": -5.3, "upper_mark_eV": -0.6}}, "states_at_the_fermi_level_per_eV_per_atom": 0.68, "mean_states_per_eV_per_atom_in_ranges_from_the_fermi_level": {"−1.5 to 0 eV": 0.79, "−0.3 to 0 eV": 0.83, "0 to 0.3 eV": 0.43, "0 to 1.5 eV": 0.095}, "shares_at_the_fermi_level_percent": {"Se 4p": 42, "Cu 3d": 27, "S 3p": 25, "In 5p": 2, "the rest": 3}, "states_at_the_fermi_level_per_eV_per_atom_of_its_element": {"Cu 3d": 1.28, "In 5s": 0.012, "In 5p": 0.055, "Se 4p": 1.01, "S 3p": 0.59}}, "structure": {"cell": {"a": 7.711, "b": 11.378, "c": 5.432, "beta": 134.5}, "sites": [["Cu", "2a", 0, 0, 0], ["In", "2a", 0, 0.5044, 0], ["In", "2b", 0, 0.7638, 0.5], ["Se", "4c", 0.201, 0.1389, 0.4629], ["S", "4c", 0.2452, 0.3812, 0.9608]], "relaxed_in": "r²SCAN+rVV10", "starting_structure": "a calculated one from the Open Quantum Materials Database"}, "ground_state": {"method": "r²SCAN+rVV10", "program": "our DFT code", "energy_above_hull_meV_per_atom": 88, "magnetic_order": "ferromagnetic", "kind_of_order_is_decided_in_this_method": false}, "notes_on_the_results": {"notes": ["Part of In 5p lies far down, among the s bands, which pull its lower mark down to −12.9 eV, and can pull its centre too, which comes out at −5.54 eV, so neither is given as a value.", "Within 1.5 eV of the Fermi level the density of states, per eV and atom and averaged over about 0.1 eV, is highest (1.06) at the lower end of that range. Within 1.5 eV of the Fermi level it is lowest (0.000) at +1.10 eV.", "The remaining notes are on the crystal's structure and ground state.", "The magnetic order is undecided, since the lowest states are too close to rank with confidence. DFT often gives a metal weak moments that the real one lacks, so this one's may not be real."]}, "run_times": {"this_property": ["Our DFT code, r²SCAN+rVV10 single point with density of states (7 atoms, 7×7×7 k-mesh, 14×14×14 k-mesh for the density of states, spin-polarised): 2.5 min on 16 vCPUs (AMD EPYC)."]}}